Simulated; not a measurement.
{"film": "organosilicate glass (SiCOH) with one methyl group to each Si", "guest": "Cu", "charge": "0", "method": "Plane-wave PAW DFT in our DFT code, at Γ, in fixed periodic cells with one added atom of the guest. Many starts were proposed by a learned potential, and r²SCAN found every structure here, with a cutoff of 330 eV, coarse grids and a held total spin. Energies are single points at those structures, with a free spin and the program's search for lower electronic states, in r²SCAN, r²SCAN+rVV10 and PBEsol at 570 eV, and in HSE06 and DD-PBE0 at 510 eV. (The cutoffs are smooth, and the program's warnings quote their upper ends, 10% higher.) Another method may prefer another site, spin or path than r²SCAN's. DD-PBE0 is PBE0 with 1/ε∞ of exact exchange, here 0.47. A full shell with a wide gap was tested for a magnetic state only in r²SCAN. There is no spin–orbit coupling, and no thermal or zero-point term. A cell's highest filled and lowest empty Kohn–Sham levels are given where they lie at the guest, shifted for its images, which can put them outside the gap.", "cells": "The film is modelled by 5 periodic cells, with no surface, which were chosen from 12 for a low energy and a wide gap. Each was built from chosen groups, with no dangling bond, by Wooten, Winer and Weaire's bond switching on our own rough springs, at a chosen 1.3 g/cm³, so its chemistry is assumed, and a deposited film has more defects. The learned potential PET-MAD-S 1.6 then relaxed each, with or without a brief anneal, and kept whichever of 70 or more local disturbances lowered it, and r²SCAN+rVV10 relaxed it to zero stress. This record uses 3 of them.", "check_against_measurements": "This film and charge haven't been checked. In the method's main check, which it missed, singly charged ions' barriers in SiO₂ and As₂Se₃ were about a quarter too low. Six looser comparisons were from 56% too low to 31% too high, and four disputed or doubtful measurements were missed by factors of 2 to 9.", "known_errors": "Cells' barriers scatter by a median 21% of their mean. A missed chain leaves a barrier too high, and a missed site too low. Searched twice as hard from another seed, 11 barriers under 2.8 eV moved by a mean of 7% (37% at worst). Higher ones are usually too high: 11 moved by a mean of 12% (39% at worst), mostly downwards. The RPA, at r²SCAN's structures, differed from 113 full shells' barriers by a mean of 4%, and VASP's r²SCAN from 14 barriers by 1%. In cells four times as large, 9 barriers at charge +1 moved by a mean of 1.4%, and 3 other saddles weren't found again. Real films have rarer and deeper traps, and other defects, than a few small cells do.", "film_alone": {"atoms_in_a_cell": {"Si": 22, "C": 22, "O": 33, "H": 66}, "density_g_per_cm3": 1.5, "r²SCAN_permittivity_at_Γ_as_a_median_of_three_cells": {"static": 3.07, "optical": 2.14}, "gap_at_Γ_eV": {"r²SCAN": 6.06, "r²SCAN+rVV10": 5.91, "PBEsol": 5.47, "HSE06": 6.88, "DD-PBE0": 9.55}}, "definitions": "A cell's barrier is the highest top on the lowest chain of hops found that takes the guest from its lowest site to a site at least 10 Å away, and counts from the lowest site. The search, in r²SCAN, pulled the guest from the low sites in many directions, ran elastic bands between some of them, converged the saddles that mattered, and relaxed to both sides of each. The other methods were run only at the first site and r²SCAN's one or two highest tops, so they can miss their own highest. It's that atom's own barrier, with no field and no other defect. The charge is the whole cell's, and the barrier has no correction for its images. The film's strain energy is that of its atoms as they stand, with the guest taken away, over the untouched film. Its lasting change compares the last site with the first, each emptied and relaxed. Two of the film's atoms count as bonded up to 0.33 Å over their covalent radii's sum, unless both are Si, Ge, B or P and they share two or more N, O or C neighbours. A bond is listed as broken or made only if their distance also changes by over 0.5 Å, and a metal's contacts with metals, Si or Ge aren't listed.", "this_charge's_mean_energy_over_the_stablest_at_mid-gap_eV": {"r²SCAN": 0.97, "HSE06": 1.45}, "mean_barrier_eV": {"r²SCAN": 1.51, "r²SCAN+rVV10": 1.5, "PBEsol": 1.66, "HSE06": 1.5, "DD-PBE0": 1.45}, "methods_spread_percent_of_r²SCAN's": 14, "methods_agree_on_the_cells'_order": true, "rates": {"about": "log₁₀ of the rate a second of such a move, from each method's mean barrier, with an assumed prefactor of 10¹³ a second, no field, and the film and the charge unchanged. An error of 0.2 eV is 1.5 powers of ten at 400 °C.", "100 °C": {"r²SCAN": -7.4, "r²SCAN+rVV10": -7.3, "PBEsol": -9.4, "HSE06": -7.3, "DD-PBE0": -6.6, "r²SCAN's_slowest_and_fastest_cells": [-9.3, -5.5]}, "400 °C": {"r²SCAN": 1.7, "r²SCAN+rVV10": 1.8, "PBEsol": 0.6, "HSE06": 1.8, "DD-PBE0": 2.1, "r²SCAN's_slowest_and_fastest_cells": [0.7, 2.8]}}, "by_cell": {"cell 1": {"search": "100 pulls and 2 bands met 74 sites and 9 converged saddles, in 5,006 force calls, of which the last 3,864 gained little or nothing.", "barrier_eV": {"r²SCAN": 1.37, "r²SCAN+rVV10": 1.38, "PBEsol": 1.57, "HSE06": 1.32, "DD-PBE0": 1.29}, "r²SCAN": {"lowest_site": {"film's_bonds_changed": {"broken": {"C–H": 1}}, "neighbours_Å": "H 1.54, C 1.92, O 2.06", "guest's_Bader_charge_e": 0.63, "cell's_moment_μB": 1.0, "guest's_Hirshfeld_moment_μB": 0.49, "highest_filled_level": {"over_the_film's_valence_edge_eV": 2.61, "share_on_the_guest": 0.37}, "lowest_empty_level": {"over_the_film's_valence_edge_eV": 4.0, "share_on_the_guest": 0.44}, "film's_strain_energy_eV": 4.94, "atoms_within_3.6_Å_of_the_guest_xyz": "H -0.56 -1.43 -0.04; C -1.41 1.06 -0.75; O 1.89 -0.29 0.78; H -2.33 0.56 -0.45; H -1.37 2.04 -0.26; H 1.33 -1.44 -1.97; O 0.98 1.67 2.19; H 1.87 1.34 -1.95; Si 2.64 -1.61 0.10; Si 2.21 0.60 2.15; Si -1.42 1.26 -2.56; C 2.38 -1.57 -1.72; H 3.10 1.45 -0.68; O 0.88 3.42 0.19; O -1.02 -0.09 -3.39; H -3.22 -0.98 1.18; O 1.95 -2.89 0.77"}, "highest_top": {"distance_from_the_lowest_site_Å": 10.0, "film's_bonds_changed_since_then": "none", "neighbours_Å": "H 1.47, H 1.86, O 2.38", "guest's_Bader_charge_e": 0.32, "cell's_moment_μB": 1.0, "highest_filled_level": {"over_the_film's_valence_edge_eV": 2.41, "share_on_the_guest": 0.7}, "film's_strain_energy_eV": 4.62, "atoms_within_3.6_Å_of_the_guest_xyz": "H 0.05 -0.59 -1.34; H 1.25 0.91 1.04; H -0.09 2.10 0.89; C 0.56 1.58 1.61; O -1.21 -0.44 2.00; H 2.02 -1.45 1.36; Si -0.43 0.69 2.89; H -1.17 1.21 -2.61; H -0.93 -2.98 0.51; H -0.82 2.66 -1.69; H -1.77 -2.33 -1.48; H 1.23 2.34 2.01; Si -2.44 -1.49 1.70; H 0.88 -2.57 2.11; O -3.30 -0.84 0.49; C 1.89 -2.48 1.70"}, "hops": [{"top_eV": 0.44, "neighbours_at_the_top_Å": "H 1.49, C 1.93", "next_site_eV": 0.14, "neighbours_there_Å": "H 1.49, C 1.98, O 2.14", "guest_moves_Å": 2.4, "film's_largest_move_Å": 2.0, "lesser_sites_passed": 1}, {"top_eV": 1.18, "neighbours_at_the_top_Å": "H 1.44, O 1.95", "next_site_eV": 0.99, "neighbours_there_Å": "H 1.46, O 1.96", "guest_moves_Å": 3.5, "film's_largest_move_Å": 4.6}, {"top_eV": 1.37, "neighbours_at_the_top_Å": "H 1.47, H 1.86, O 2.38", "next_site_eV": 1.12, "neighbours_there_Å": "H 1.46, O 2.00", "guest_moves_Å": 4.8, "film's_largest_move_Å": 4.5, "lesser_sites_passed": 3}], "film's_bonds_changed_at_the_end": "none", "lasting_change_in_the_film_eV": 4.5}}, "cell 2": {"search": "101 pulls and 6 bands met 88 sites and 10 converged saddles, in 6,715 force calls, of which the last 4,435 gained little or nothing.", "barrier_eV": {"r²SCAN": 1.65, "r²SCAN+rVV10": 1.65, "PBEsol": 1.74, "HSE06": 1.62, "DD-PBE0": 1.57}, "r²SCAN": {"lowest_site": {"film's_bonds_changed": {"broken": {"C–H": 1}}, "neighbours_Å": "H 1.53, C 1.94, O 2.13", "guest's_Bader_charge_e": 0.64, "cell's_moment_μB": 1.0, "guest's_Hirshfeld_moment_μB": 0.49, "highest_filled_level": {"over_the_film's_valence_edge_eV": 2.49, "share_on_the_guest": 0.36}, "lowest_empty_level": {"over_the_film's_valence_edge_eV": 3.88, "share_on_the_guest": 0.44}, "film's_strain_energy_eV": 4.92, "atoms_within_3.6_Å_of_the_guest_xyz": "H 1.29 -0.12 0.80; C 0.23 1.48 -1.24; O -1.02 -1.75 0.64; H -0.07 1.06 -2.21; H 1.31 1.65 -1.27; H -2.45 -0.03 -1.30; H 1.96 -0.51 -1.91; O -1.80 0.12 2.25; H -2.80 1.20 -0.08; Si -2.12 -1.41 1.85; H 0.94 1.55 2.67; Si -0.63 3.05 -0.90; O -0.16 -2.86 -1.54; Si -0.74 -3.24 -0.08; H 2.63 -2.03 0.46; O -1.38 3.03 0.54; C -3.26 0.51 -0.78"}, "highest_top": {"distance_from_the_lowest_site_Å": 4.0, "film's_bonds_changed_since_then": "none", "neighbours_Å": "H 1.48, H 2.10, O 2.35, O 2.36, Si 2.61", "guest's_Bader_charge_e": 0.36, "cell's_moment_μB": 1.0, "highest_filled_level": {"over_the_film's_valence_edge_eV": 2.7, "share_on_the_guest": 0.68}, "film's_strain_energy_eV": 4.72, "atoms_within_3.6_Å_of_the_guest_xyz": "H -1.26 -0.30 0.72; H 1.02 -1.51 1.03; H -1.28 -1.47 -1.27; O 2.24 0.71 -0.12; O 0.42 1.57 -1.72; H -0.07 2.08 1.39; Si 1.45 2.10 -0.55; H 0.17 -2.48 -1.39; C 0.46 2.83 0.80; C -0.91 -2.47 -1.54; C 1.27 -2.42 1.60; H -2.74 1.01 1.66; H -1.47 -1.10 2.83; H -0.30 3.47 0.33"}, "hops": [{"top_eV": 0.52, "neighbours_at_the_top_Å": "H 1.49, C 1.92", "next_site_eV": 0.14, "neighbours_there_Å": "H 1.52, C 1.93, O 2.10", "guest_moves_Å": 2.7, "film's_largest_move_Å": 3.1, "lesser_sites_passed": 2}, {"top_eV": 1.65, "neighbours_at_the_top_Å": "H 1.48, H 2.10, O 2.35, O 2.36, Si 2.61", "next_site_eV": 0.92, "neighbours_there_Å": "H 1.47, O 2.01", "guest_moves_Å": 6.0, "film's_largest_move_Å": 7.1, "lesser_sites_passed": 2}, {"top_eV": 1.36, "neighbours_at_the_top_Å": "H 1.48, H 2.18, O 2.55", "next_site_eV": 1.07, "neighbours_there_Å": "H 1.47, H 1.89, H 1.92", "guest_moves_Å": 2.0, "film's_largest_move_Å": 0.8}, {"top_eV": 1.4, "neighbours_at_the_top_Å": "H 1.48, H 2.07, O 2.40", "next_site_eV": 0.93, "neighbours_there_Å": "H 1.46, O 1.97", "guest_moves_Å": 1.7, "film's_largest_move_Å": 0.6}, {"top_eV": 1.4, "neighbours_at_the_top_Å": "H 1.49, H 2.07, O 2.31", "next_site_eV": 1.34, "neighbours_there_Å": "H 1.48, H 1.89, H 2.13, H 2.21", "guest_moves_Å": 2.3, "film's_largest_move_Å": 1.8}], "film's_bonds_changed_at_the_end": "none", "lasting_change_in_the_film_eV": 4.29}}, "cell 3": {"search": "203 pulls and 6 bands met 153 sites and 23 converged saddles, in 11,797 force calls, of which the last 4,196 gained little or nothing.", "barrier_eV": {"r²SCAN": 1.5, "r²SCAN+rVV10": 1.48, "PBEsol": 1.67, "HSE06": 1.56, "DD-PBE0": 1.5}, "r²SCAN": {"lowest_site": {"film's_bonds_changed": {"broken": {"C–H": 1}}, "neighbours_Å": "H 1.53, C 1.95, O 2.17, O 2.50", "guest's_Bader_charge_e": 0.65, "cell's_moment_μB": 1.0, "guest's_Hirshfeld_moment_μB": 0.49, "highest_filled_level": {"over_the_film's_valence_edge_eV": 2.75, "share_on_the_guest": 0.35}, "lowest_empty_level": {"over_the_film's_valence_edge_eV": 4.1, "share_on_the_guest": 0.44}, "film's_strain_energy_eV": 4.88, "atoms_within_3.6_Å_of_the_guest_xyz": "H 0.17 -1.21 -0.92; C 1.66 0.13 1.03; O -2.07 0.43 -0.52; H 1.35 -0.02 2.07; O -0.94 2.12 0.94; H 2.29 -0.71 0.74; H -1.22 -0.11 2.72; Si -2.35 1.93 0.13; Si 2.49 1.73 0.83; Si -3.12 -0.57 -1.32; H -0.39 -3.46 -0.21; H -2.41 -2.59 -0.13; O 1.52 2.97 1.29; O 2.90 2.01 -0.73"}, "highest_top": {"distance_from_the_lowest_site_Å": 7.2, "film's_bonds_changed_since_then": "none", "neighbours_Å": "H 1.46, O 2.15, O 2.26", "guest's_Bader_charge_e": 0.33, "cell's_moment_μB": 1.0, "highest_filled_level": {"over_the_film's_valence_edge_eV": 3.04, "share_on_the_guest": 0.75}, "film's_strain_energy_eV": 4.91, "atoms_within_3.6_Å_of_the_guest_xyz": "H -0.13 -0.88 1.16; O 0.11 -0.25 -2.13; O 0.49 2.19 -0.32; H 2.49 -1.27 -0.46; H 0.42 1.13 2.66; H -2.42 -1.38 -1.02; Si 1.71 -0.21 -2.52; Si -1.40 -0.05 -2.76; Si 0.06 2.96 1.08; O -1.88 1.42 -2.30; Si 1.90 2.50 -1.13; C 2.63 -1.44 -1.52; O 2.18 1.32 -2.20; H 2.69 -1.35 1.72; C 0.72 2.17 2.61; C -2.46 -1.40 -2.11; O -1.56 2.99 1.07"}, "hops": [{"top_eV": 0.75, "neighbours_at_the_top_Å": "H 1.50, C 1.93", "next_site_eV": 0.29, "neighbours_there_Å": "H 1.54, C 1.92, O 2.09", "guest_moves_Å": 2.0, "film's_largest_move_Å": 2.8, "lesser_sites_passed": 5}, {"top_eV": 1.25, "top_is": "the highest point of a pull or a band, as no saddle converged", "neighbours_at_the_top_Å": "H 1.48, C 2.11, O 2.28, O 2.37", "next_site_eV": 0.63, "neighbours_there_Å": "H 1.49, C 1.99, O 2.13", "guest_moves_Å": 4.3, "film's_largest_move_Å": 6.1, "lesser_sites_passed": 2}, {"top_eV": 1.47, "neighbours_at_the_top_Å": "H 1.47, O 2.17, O 2.23", "next_site_eV": 1.28, "neighbours_there_Å": "H 1.46, O 1.96", "guest_moves_Å": 1.8, "film's_largest_move_Å": 0.9}, {"top_eV": 1.5, "neighbours_at_the_top_Å": "H 1.46, O 2.15, O 2.26", "next_site_eV": 1.15, "neighbours_there_Å": "H 1.46, O 1.98", "guest_moves_Å": 3.9, "film's_largest_move_Å": 4.1, "lesser_sites_passed": 2}, {"top_eV": 1.43, "neighbours_at_the_top_Å": "H 1.47, O 2.30, O 2.32", "next_site_eV": 1.11, "neighbours_there_Å": "H 1.47, O 1.97", "guest_moves_Å": 1.9, "film's_largest_move_Å": 1.5}, {"top_eV": 1.45, "neighbours_at_the_top_Å": "H 1.46, O 1.96", "next_site_eV": 1.09, "neighbours_there_Å": "H 1.46, O 1.96", "guest_moves_Å": 3.2, "film's_largest_move_Å": 5.3}], "film's_bonds_changed_at_the_end": "none", "lasting_change_in_the_film_eV": 0.17}}}, "doubts": ["Some of these results are doubtful; see the notes after them."], "notes_on_the_results": {"doubts": ["At the highest top in cell 1, in r²SCAN, r²SCAN+rVV10, PBEsol, HSE06 and DD-PBE0, much of the spin lies in the film, away from the guest.", "In cell 1 the guest leaves the film damaged, so a lower way probably exists, which may be a collective one.", "At the highest top in cell 2, in r²SCAN, r²SCAN+rVV10, PBEsol, HSE06 and DD-PBE0, much of the spin lies in the film, away from the guest.", "In cell 2 the guest leaves the film damaged, so a lower way probably exists, which may be a collective one.", "At the highest top in cell 3, in r²SCAN, r²SCAN+rVV10, PBEsol, HSE06 and DD-PBE0, much of the spin lies in the film, away from the guest."]}, "run_times": ["further relaxations at one charge, in r²SCAN at the searches' cutoff, in our DFT code, 3 runs (144 atoms): 94 to 109 s each on one H200.", "a stretch of the search for hops, in r²SCAN at the searches' cutoff, in our DFT code, 3 runs (144 atoms): 860 to 2,067 s each on one H200.", "single points in r²SCAN, with the search for lower states, in our DFT code, 11 runs (143 to 144 atoms): 80 to 676 s each on 8 vCPUs (AMD EPYC).", "single points in r²SCAN, then r²SCAN+rVV10, then PBEsol, with the search for lower states, in our DFT code, 8 runs (144 atoms): 162 to 693 s each on 8 vCPUs (AMD EPYC, Intel Xeon).", "single points in HSE06, then DD-PBE0, with the search for lower states, in our DFT code, 8 runs (144 atoms): 25 to 33 s each on one H200.", "relaxations of the film with the guest taken out, in r²SCAN at the searches' cutoff, in our DFT code, 3 runs (143 atoms): 290 to 511 s each on 4 vCPUs (AMD EPYC)."]}